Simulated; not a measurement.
{"formula": "Pr2BC", "space_group": "C2/m", "property": "electric field gradients and quadrupole couplings", "method": {"name": "r²SCAN+rVV10", "program": "our DFT code", "known_error": "In our tests on 74 crystals, 83 quadrupole couplings of various elements lay typically 10% from the measured ones, and within 25% four times in five, though small ones can be far off."}, "notes": ["The gradients are for atoms at rest. Vzz is the tensor's principal value of largest size. A coupling is the size of eQVzz/h, for the isotope's tabulated quadrupole moment Q (Stone, IAEA, INDC(NDS)-0833, 2021). A site's number counts its element's sites in the structure's order.", "In our tests on five metals of lanthanides with 4f in the core, each relaxed in both codes, our DFT code's and VASP's gradients at atoms other than the lanthanide and Pt differed by up to a quarter, and small ones and their asymmetries by more.", "Any hyperfine field from the 4f moments of Pr is left out.", "The remaining notes are on the crystal's structure and ground state.", "Pr is calculated as trivalent, with its 4f electrons held in the core, so their moment and levels are left out. Its PAW file is pslibrary's, regenerated with an added f projector that was set by agreement with VASP."], "caution": "Some of these results are doubtful; see the notes after them.", "values": {"sites": {"Pr1": {"Vzz_1e21_V_per_m2": null}, "Pr2": {"Vzz_1e21_V_per_m2": null}, "B": {"Vzz_1e21_V_per_m2": -2.06, "asymmetry": 0.08, "Vzz_axis": "towards a neighbouring C", "isotope": "11B", "quadrupole_coupling_size_MHz": 2.02, "highest_NQR_line_MHz": 1.01}, "C": {"Vzz_1e21_V_per_m2": -2.34, "asymmetry": 0.01}}}, "structure": {"cell": {"a": 13.451, "b": 3.703, "c": 9.593, "beta": 131.32}, "sites": [["Pr", "4i", 0.0589, 0, 0.3586], ["Pr", "4i", 0.2913, 0, 0.8787], ["B", "4i", 0.4264, 0, 0.3926], ["C", "4i", 0.3736, 0, 0.1982]], "relaxed_in": "r²SCAN+rVV10", "starting_structure": "a calculated one from the Materials Project"}, "ground_state": {"method": "r²SCAN+rVV10", "program": "our DFT code", "energy_above_hull_meV_per_atom": 0, "magnetic_order_without_4f_moments": "none"}, "notes_on_the_results": {"notes": ["In 10²¹ V/m², Vzz comes out as −7.61 (asymmetry 0.74) at Pr1 and +9.21 (asymmetry 0.47) at Pr2. That isn't given as a value, since the 4f electrons are frozen as a round shell, which leaves out their own gradient.", "By Löwdin's projections, B's p orbital along the axis of Vzz holds 0.91 electrons, and the two across it 0.81 each on average. These counts move charge from anions to cations, so they compare only between sites with like neighbours, and to about 0.03 electron. In our tests an imbalance of under 0.2 electron followed the gradient poorly.", "At C, a coarser mesh of k-points may change the gradient by up to a quarter, or by 0.04 × 10²¹ V/m² where it is small."]}, "run_times": {"this_property": ["Our DFT code, r²SCAN+rVV10 single point with electric field gradients, 2 runs (8 atoms): 12 s (1,120 k-points) and 25 s (2,304 k-points) on 16 vCPUs (AMD EPYC).", "Our DFT code, r²SCAN+rVV10 single point (8 atoms, 540 k-points): 11 s on 16 vCPUs (AMD EPYC).", "Together these used 13 vCPU-minutes."]}}